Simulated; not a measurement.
{"property": "energy of a planar fault", "host": "C", "host_structure": "diamond-cubic", "fault": "intrinsic stacking fault on (1 1 1)", "condition": "2×10²⁰ free electrons per cm³", "series": ["The intrinsic stacking fault on (1 1 1) in diamond-cubic C, by free carriers"], "definition": "The energy is the excess over the perfect crystal, for each unit of the fault's area. The carriers have a uniform background of opposite charge in place of dopants, in the neutral crystal's lattice. The smearing weakens their binding, and a deep level can draw only on the carriers of this short cell.", "method": "r²SCAN, with plane waves and PAW, in a periodic cell of 46 atoms with no vacuum, and one fault in its 47 Å. The stacking defines the structure, so none was searched for. The atoms and the cell relaxed along the normal, keeping the threefold symmetry. The plane waves faded out smoothly about a cutoff of 390 eV, with Gaussian smearing of 0.1 eV, and energies are taken to zero width. It was relaxed on 20×20×1 k-points, and its energy is on 40×40×2. The DFT code's search for lower electronic states ran on each final structure, and included magnetic ones. HSE06, PBEsol and LDA repeated it as single points on r²SCAN's structures, at 390, 390 and 390 eV. The structures were scaled by 0.998 for PBEsol and 0.992 for LDA, which brings the pure host to that functional's own volume. HSE06 took the coarser mesh, and its energies add r²SCAN's change from that to the finer one. There is no spin–orbit coupling, and no vibration or temperature. Neighbours are listed out to 1.88 Å, or to 1.22 times the nearest one's distance if that is more.", "known_errors": "Against measured intrinsic, I2 and single Shockley faults in 20 semiconductors, the median error was 10% (6 mJ/m²) in r²SCAN, 11% in HSE06, 18% in PBEsol and 29% in LDA. r²SCAN missed by a factor of 1.7 to 4.6 in ZnO, where it was low, and in GaN, InN, BeO, ZnS and ZnSe, where it was high. Other stackings' energies weren't checked. Cells half as long again moved 14 faults' energies by 1.2 mJ/m² (0.5%) on average, and at most by 9 (2.5%). The effect of strain or of carriers hasn't been checked against measurements.", "fault_energy_mJ_per_m2": {"r2SCAN": 304, "HSE06": 323, "PBEsol": 258, "LDA": 278}, "agreement": "The methods agree on the sign. They span 65, or 22% of their mean size.", "at_the_fault_r2SCAN": {"energy_for_each_cell_of_the_plane_meV": 104.2, "area_of_that_cell_ang2": 5.49, "on_the_coarser_mesh_mJ_per_m2": 304, "expansion_along_the_normal_ang": 0.057, "layers_by_cubic_or_hexagonal_stacking": "ccccccccccchhcccccccccc", "nearest_inequivalent_atoms": [{"element": "C", "height_ang": -4.4, "stacking": "cubic", "neighbours_ang": "4 C at 1.542", "bader_charge_e": 0.0}, {"element": "C", "height_ang": -3.88, "stacking": "cubic", "neighbours_ang": "4 C at 1.541", "bader_charge_e": 0.0}, {"element": "C", "height_ang": -2.34, "stacking": "cubic", "neighbours_ang": "4 C at 1.542", "bader_charge_e": 0.01}, {"element": "C", "height_ang": -1.82, "stacking": "hexagonal", "neighbours_ang": "3 C at 1.543, 1 C at 1.563", "bader_charge_e": -0.01}, {"element": "C", "height_ang": -0.26, "stacking": "hexagonal", "neighbours_ang": "3 C at 1.544, 1 C at 1.563", "bader_charge_e": 0.0}]}, "perfect_crystal_r2SCAN": {"space_group": "Fd-3m (227)", "unstrained_cell_to_which_the_indices_refer": {"a_ang": 3.56, "b_ang": 3.56, "c_ang": 3.56, "alpha": 90.0, "beta": 90.0, "gamma": 90.0}, "bulk_modulus_at_fixed_shape_and_sites_GPa": 452, "unstrained_gap_eV": 4.36, "atoms": [{"element": "C", "neighbours_ang": "4 C at 1.541", "bader_charge_e": 0.0}]}, "structure_r2SCAN": {"space_group": "P-3m1 (164)", "cell_ang": [[2.517, 0.0, 0.0], [1.259, 2.18, 0.0], [0.0, 0.0, 47.328]], "atoms_ang": ["C 0.000 0.000 -0.027", "C 0.000 0.000 1.514", "C 2.517 1.453 2.028", "C 2.517 1.453 3.569", "C 1.259 0.727 4.083", "C 1.259 0.727 5.625", "C 0.000 0.000 6.138", "C 0.000 0.000 7.680", "C 2.517 1.453 8.194", "C 2.517 1.453 9.735", "C 1.259 0.727 10.249", "C 1.259 0.727 11.790", "C 0.000 0.000 12.304", "C 0.000 0.000 13.846", "C 2.517 1.453 14.359", "C 2.517 1.453 15.901", "C 1.259 0.727 16.415", "C 1.259 0.727 17.956", "C 0.000 0.000 18.470", "C 0.000 0.000 20.011", "C 2.517 1.453 20.525", "C 2.517 1.453 22.065", "C 1.259 0.727 22.583", "C 1.259 0.727 24.147", "C 2.517 1.453 24.668", "C 2.517 1.453 26.232", "C 1.259 0.727 26.750", "C 1.259 0.727 28.289", "C 0.000 0.000 28.804", "C 0.000 0.000 30.345", "C 2.517 1.453 30.859", "C 2.517 1.453 32.400", "C 1.259 0.727 32.914", "C 1.259 0.727 34.455", "C 0.000 0.000 34.969", "C 0.000 0.000 36.511", "C 2.517 1.453 37.024", "C 2.517 1.453 38.566", "C 1.259 0.727 39.080", "C 1.259 0.727 40.621", "C 0.000 0.000 41.135", "C 0.000 0.000 42.676", "C 2.517 1.453 43.190", "C 2.517 1.453 44.732", "C 1.259 0.727 45.245", "C 1.259 0.727 46.787"]}, "run_times": ["r²SCAN relaxation of the perfect crystal, in the DFT code (2 atoms): 6 s on 8 vCPUs (AMD EPYC).", "r²SCAN relaxation of a fault, with single points of it and of the perfect crystal, in the DFT code (46 atoms): 424 s on 16 vCPUs (Intel Xeon 6975P-C).", "HSE06 single points on r²SCAN's structures, in the DFT code (46 atoms): 1,305 s on 16 vCPUs (Intel Xeon Platinum 8259CL).", "PBEsol search for the perfect crystal's volume, in the DFT code (2 atoms): 3 s on 8 vCPUs (AMD EPYC).", "PBEsol single points on r²SCAN's structures, in the DFT code (46 atoms): 454 s on 16 vCPUs (Intel Xeon Platinum 8259CL).", "LDA search for the perfect crystal's volume, in the DFT code (2 atoms): 3 s on 8 vCPUs (AMD EPYC).", "LDA single points on r²SCAN's structures, in the DFT code (46 atoms): 273 s on 16 vCPUs (AMD EPYC 9755)."]}